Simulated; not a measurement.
{"formula": "TlClO3", "space_group": "R3m", "property": "Seebeck coefficient against doping and temperature", "of": {"carriers": "electrons"}, "method": {"name": "Boltzmann equation at a constant relaxation time, on HSE06's bands with spin–orbit coupling, as our own script fitted them to its levels and r²SCAN's", "program": "The DFT code and BoltzTraP2 26.3.1", "known_error": "In our only tests with gaps over 1 eV in r²SCAN, on three oxides and TiCoSb, whose gaps reach 2.2 eV, it fell short of all 14 measured coefficients, typically by a third."}, "notes": ["BoltzTraP2 interpolated the bands from 317 k-points that symmetry leaves distinct, and misses further points near the edges by about 1 meV.", "Each mass is that of one parabolic band with as many electrons and the same conductivity or Seebeck coefficient.", "The values without an axis are for grains of all orientations side by side.", "While one sign of carrier conducts, the coefficient depends on how the relaxation time changes with energy, and not on its length. The second set of values has scattering in proportion to the density of states, which in doped crystals missed measurements by more, nearly always falling short, and sometimes had the wrong sign.", "Doping only moves the Fermi level in the static crystal's bands, which is crude at 10²¹ per cm³. Phonon drag and polarons are left out, and whether the crystal can be so doped or so heated isn't calculated.", "The remaining notes are on the crystal's structure and ground state.", "The gap in r²SCAN is typically 20 to 30% too narrow, by our tests.", "With spin–orbit coupling a gap in r²SCAN is usually too narrow, so it needn't be nearer the real one than the gap without."], "values": {"net_doping_per_cm3": [1e+18, 1e+19, 1e+20, 1e+21], "seebeck_coefficient_microvolt_per_K": {"300 K": [-580, -383, -197, -78], "600 K": [-692, -494, -301, -138], "900 K": [-754, -556, -360, -178]}, "seebeck_coefficient_with_scattering_by_density_of_states_microvolt_per_K": {"300 K": [-519, -322, -139, -14], "600 K": [-611, -413, -219, -65], "900 K": [-674, -476, -280, -110]}, "seebeck_coefficient_by_axis_microvolt_per_K": {"a": {"300 K": [-580, -383, -197, -79], "600 K": [-692, -494, -301, -138], "900 K": [-753, -555, -359, -176]}, "c": {"300 K": [-581, -384, -197, -76], "600 K": [-692, -494, -301, -139], "900 K": [-757, -559, -363, -182]}}, "conductivity_over_relaxation_time_1e18_per_ohm_m_s": {"300 K": [0.038, 0.38, 3.7, 30], "600 K": [0.033, 0.32, 3.2, 27], "900 K": [0.028, 0.27, 2.7, 24]}, "conductivity_over_relaxation_time_by_axis_1e18_per_ohm_m_s": {"a": {"300 K": [0.042, 0.42, 4.1, 33], "600 K": [0.036, 0.36, 3.5, 30], "900 K": [0.03, 0.3, 3.0, 27]}, "c": {"300 K": [0.03, 0.3, 3.0, 24], "600 K": [0.026, 0.26, 2.5, 22], "900 K": [0.022, 0.22, 2.2, 20]}}, "fermi_level_above_the_conduction_band_bottom_eV": {"300 K": [-0.11, -0.05, 0.02, 0.15], "600 K": [-0.28, -0.16, -0.04, 0.12], "900 K": [-0.48, -0.31, -0.12, 0.08]}, "conductivity_mass_in_electron_masses": {"300 K": [0.74, 0.74, 0.75, 0.94], "600 K": [0.87, 0.87, 0.88, 1.0], "900 K": [1.0, 1.0, 1.0, 1.2]}, "seebeck_mass_in_electron_masses": {"300 K": [2.0, 2.0, 2.0, 2.7], "600 K": [2.3, 2.3, 2.4, 2.7], "900 K": [2.5, 2.5, 2.5, 2.6]}, "highest_power_factor_over_relaxation_time_1e10_W_per_m_K2_s": {"300 K": 18, "600 K": 52, "900 K": 77}, "doping_at_that_power_factor_per_cm3": {"300 K": 1e+21, "600 K": 1e+21, "900 K": 1e+21}, "seebeck_coefficient_at_that_power_factor_microvolt_per_K": {"300 K": -78, "600 K": -138, "900 K": -178}, "with_a_coefficient_of_at_least_100_microvolt_per_K": {"highest_power_factor_over_relaxation_time_1e10_W_per_m_K2_s": {"300 K": 18}, "doping_at_that_power_factor_per_cm3": {"300 K": 5e+20}, "seebeck_coefficient_at_that_power_factor_microvolt_per_K": {"300 K": -100}}, "gap_of_these_bands_eV": 5.41}, "structure": {"cell": {"a": 6.049, "c": 8.096}, "sites": [["Tl", "3a", 0, 0, 0], ["Cl", "3a", 0, 0, 0.4765], ["O", "9b", 0.1321, 0.8679, 0.4059]], "relaxed_in": "r²SCAN", "starting_structure": "a calculated one from the Materials Project"}, "ground_state": {"method": "r²SCAN", "program": "dft", "energy_above_hull_meV_per_atom": 174, "magnetic_order": "none"}, "notes_on_the_results": {"notes": ["The bands are r²SCAN's, corrected by a fit to HSE06's own levels at 60 k-points. Near the edges the fit misses a point that is left out of it by about 6 meV, on average.", "The bands have a gap of 5.41 eV, against a gap of 4.59 eV in r²SCAN with spin–orbit coupling.", "Within 0.3 eV of their bottom, the conduction bands have minima at the zone-boundary point k = (0.5, 0, 0.5) (3 valleys) and at the zone-boundary point k = (0, 0, 1.5) (one valley, 0.12 eV higher). Here k is in the reciprocal axes of the conventional cell. Valleys with a barrier of under 15 meV between them count as one.", "The highest power factor is sought among the dopings of 10¹⁷ to 10²¹ per cm³ that give the coefficient the carriers' own sign, and leave the Fermi level within 0.5 eV of the gap. At 300, 600 and 900 K it is still rising at one of those limits. At 300 K its coefficient is under 100 μV/K in size, so the carriers' own conduction of heat would leave a poor thermoelectric."]}, "run_times": {"this_property": ["r²SCAN+SOC single point with band energies, 4 runs (5 atoms, 108 k-points): from 6 s (bands at 10 k-points) to 20 s (bands at 58 k-points) on 4 vCPUs (Intel Xeon), summing to 50 s.", "r²SCAN+SOC single point with band energies, 2 runs (5 atoms, 108 k-points): 11 s (bands at 103 k-points) and 13 s (bands at 181 k-points) on 16 vCPUs (Intel Xeon).", "Gaussian-process model of a hybrid's correction to the bands, 3 runs: 2 s each on 4 vCPUs (Intel Xeon), summing to 6 s.", "HSE06+SOC single point with band energies, 2 runs (5 atoms, 54 k-points, light settings): 66 s (bands at 20 k-points) and 84 s (bands at 28 k-points) on 16 vCPUs (Intel Xeon).", "BoltzTraP2, band interpolation and Boltzmann transport (5 atoms, 12 bands, 317 irreducible k-points): 9 s on 4 vCPUs (Intel Xeon).", "BoltzTraP2, band interpolation and search for valleys (5 atoms, 12 bands, 317 irreducible k-points): 3 s on 4 vCPUs (Intel Xeon).", "Together these used 51 vCPU-minutes."]}}